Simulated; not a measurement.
{"formula": "Cs2Ag2PbBr6", "space_group": "C2/m", "property": "refractive index and optical absorption", "method": {"name": "r²SCAN+rVV10 by independent particles, moved to HSE06's gap, without excitons, local fields, phonons or spin–orbit coupling", "program": "dft", "known_error": "In our tests on 54 crystals with direct gaps over 1.2 eV, it missed the refractive index measured below the gap by 3% on average, while Abbe numbers were about a quarter too high, and absorption near the edge was often only half the measured."}, "notes": ["If p, d or f levels of Pb form a band edge, spin–orbit coupling mixes them, which can shrink the spread between polarisations.", "The onsets share the error of HSE06's gap. In our tests on ten halides of Tl or Pb, HSE06 without spin–orbit coupling missed the measured gap by 0.3 eV on average, either way.", "In our tests on five halides of Tl or Pb, HSE06's gap with the coupling was 0.4 to 1.0 eV narrower than the measured one.", "Coordinates of k are in the reciprocal axes of the conventional cell.", "The remaining notes are on the crystal's structure and ground state.", "r²SCAN+rVV10 puts Cu's and Ag's filled d levels too high, so such a compound's gap is typically 1 to 2 eV too narrow, and can close.", "With spin–orbit coupling a gap in r²SCAN+rVV10 is usually too narrow, so it needn't be nearer the real one than the gap without."], "caution": "Some of these results are doubtful; see the notes after them.", "structure": {"cell": {"a": 14.939, "b": 7.874, "c": 7.833, "beta": 119.41}, "sites": [["Cs", "4i", 0.2438, 0, 0.7058], ["Ag", "4i", 0.4239, 0, 0.3032], ["Pb", "2a", 0, 0, 0], ["Br", "4i", 0.2282, 0, 0.1553], ["Br", "8j", 0.0499, 0.2567, 0.3145]], "relaxed_in": "r²SCAN+rVV10", "starting_structure": "a calculated one from the Alexandria database"}, "values": {"refractive_index_at_long_wavelengths": 1.96, "electronic_permittivity": 3.84, "refractive_index_at_589_nm": 2.05, "refractive_index_at_589_nm_by_polarisation": {"along c": 2.02, "along b": 2.03, "perpendicular to the bc plane": 2.1}, "birefringence_at_long_wavelengths": 0.07, "birefringence_at_589_nm": 0.081, "abbe_number": 13, "onset_of_direct_absorption_at_1_per_μm_eV": 3.1, "onset_above_band_gap_eV": 0.16, "onset_of_direct_absorption_at_10_per_μm_eV": 3.6, "direct_absorption_at_589_nm_per_μm": 0, "efficiency_of_an_ideal_solar_cell_0.5_μm_thick_by_direct_absorption_percent": 3.2}, "ground_state": {"method": "r²SCAN+rVV10", "program": "dft", "energy_above_hull_meV_per_atom": 56, "magnetic_order": "none"}, "notes_on_the_results": {"notes": ["Every transition is moved up by 0.53 eV, which makes the least direct gap 3.06 eV, as in HSE06. The band gap in HSE06 is 2.94 eV, and without phonons nothing is absorbed between the two.", "The transition across r²SCAN+rVV10's least direct gap, at the zone-boundary point k = (0, 0, 0.5), is allowed: its Kane energy 2|p|²/m is 1.99 eV, as a mean over polarisations.", "Some polarisation reaches 1 per μm at 3.06 eV, and at 3.57 eV all of them do, a spread of 0.51 eV. The first polarisation lies at 46° from c and the last at 28° from a, 78° apart.", "Up to 10 eV, the mean ε₂, smoothed by 0.1 eV, has peaks of 3.5 at 4.7 eV, 3.2 at 6.3 eV and 3.6 at 8.6 eV.", "Sunlight (AM1.5G) offers 2.2 mA/cm² above the band gap of 2.94 eV, of which a film 500 nm thick on a mirror, with no reflection at its front, absorbs 1.3 by direct transitions. With only the radiative loss of a perfect absorber with that gap, a film's efficiency would be 3.2%.", "Spin–orbit coupling, which is left out, narrows the least direct gap by 0.27 eV, and may move the onsets by as much."]}, "run_times": {"this_property": ["HSE06 single point with band energies (11 atoms, 24 k-points, bands at 6 k-points): 25 s on 16 vCPUs (Intel Xeon).", "r²SCAN+rVV10 single point with independent-particle optics (11 atoms, 48 k-points, 24-point k-mesh for the optics, 125 bands, k·p interpolation between the k-points): 76 s on 4 vCPUs (Intel Xeon).", "r²SCAN+rVV10 single point with independent-particle optics (11 atoms, 48 k-points, 1 k-point for the optics, 28 empty bands): 41 s on 4 vCPUs (Intel Xeon).", "Together these used 14 vCPU-minutes."]}}